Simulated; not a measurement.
{"formula": "BaIr2Ga2B", "space_group": "P4/mmm", "property": "Bader charges", "method": {"name": "r²SCAN, with Bader's analysis of the density", "program": "our DFT code", "known_error": "In our tests on over 100 crystals, our DFT code's and VASP's mean charges of an element differed by 0.01 e in the median, and by about 0.3 e at most, in perchlorates, where our DFT code's match a calculation with all the electrons."}, "notes": ["A Bader charge is not an oxidation state: in a salt it's usually smaller, and in an alloy it also counts how the atoms share the space.", "Our own script averages the atoms' charges, and gives any maximum of the density on a bond between two like atoms of a non-metal or metalloid to those atoms.", "Electrons between the atoms, as in an electride, count as an atom's unless the density has a maximum there.", "The values leave out spin–orbit coupling."], "structure": {"cell": {"a": 4.175, "c": 6.298}, "sites": [["Ba", "1a", 0, 0, 0], ["Ir", "2e", 0, 0.5, 0.5], ["Ga", "2h", 0.5, 0.5, 0.2479], ["B", "1b", 0, 0, 0.5]], "relaxed_in": "r²SCAN", "starting_structure": "a calculated one from the Alexandria database"}, "values": {"mean_charges_e": {"Ba": 1.21, "Ir": -0.76, "Ga": 0.15, "B": 0.01}, "mean_basin_volumes_Å3": {"Ba": 24.9, "Ir": 20.4, "Ga": 17.9, "B": 8.2}}, "ground_state": {"method": "r²SCAN", "program": "our DFT code", "energy_above_hull_meV_per_atom": 82, "magnetic_order": "none"}, "run_times": {"this_property": ["Our DFT code, r²SCAN single point with Bader charges (6 atoms, 810 k-points): 35 s on 4 vCPUs (Intel Xeon)."]}}